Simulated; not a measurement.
{"formula": "C6H9ClN2", "space_group": "P-1", "property": "band gap", "method": {"name": "HSE06, without phonons or spin–orbit coupling, but for the values that name the coupling", "program": "dft", "known_error": "In our tests on crystals of molecules or rare-gas atoms, HSE06's gap was 2 to 4.6 eV narrower than our G₀W₀'s and 3.8 narrower than one measured band gap, though 0.3 above one edge of absorption."}, "notes": ["Coordinates of k are in the reciprocal axes of the conventional cell."], "structure": {"cell": {"a": 6.38, "b": 7.262, "c": 7.541, "alpha": 86.95, "beta": 76.76, "gamma": 82.26}, "sites": [["C", "2i", 0.055, 0.2189, 0.4233], ["C", "2i", 0.1659, 0.3757, 0.3279], ["C", "2i", 0.1426, 0.7742, 0.0449], ["C", "2i", 0.3755, 0.4188, 0.3226], ["C", "2i", 0.3973, 0.5764, 0.2108], ["C", "2i", 0.4192, 0.315, 0.8452], ["H", "2i", 0.1272, 0.1656, 0.5364], ["H", "2i", 0.019, 0.8718, 0.1291], ["H", "2i", 0.076, 0.7227, 0.9388], ["H", "2i", 0.0713, 0.1035, 0.3318], ["H", "2i", 0.1177, 0.7367, 0.525], ["H", "2i", 0.2727, 0.3884, 0.8108], ["H", "2i", 0.2824, 0.8445, 0.9829], ["H", "2i", 0.3875, 0.2747, 0.9891], ["H", "2i", 0.4953, 0.3464, 0.3905], ["N", "2i", 0.0652, 0.4987, 0.2268], ["N", "2i", 0.2079, 0.6182, 0.1559], ["Cl", "2i", 0.4726, 0.0941, 0.7246]], "relaxed_in": "r²SCAN+rVV10", "starting_structure": "a measured one from the Crystallography Open Database"}, "values": {"band_gap_eV": 4.84, "gap_type": "indirect", "valence_top_at": "zone-boundary point k = (0, 0.5, 0)", "conduction_bottom_at": "zone-boundary point k = (0.5, 0, 0.5)", "least_direct_gap_eV": 5.05, "least_direct_gap_at": "Γ", "band_gap_with_spin_orbit_eV": 4.84}, "ground_state": {"method": "r²SCAN+rVV10", "program": "dft", "energy_above_hull_meV_per_atom": 248, "band_gap_eV": 3.92, "magnetic_order": "none"}, "notes_on_the_results": {"notes": ["Spin–orbit coupling doesn't change the gap in r²SCAN on this structure, and so is taken not to change HSE06's.", "The remaining notes are on the crystal's structure and ground state.", "Its volume ends 9% smaller than in the measured structure from which it began. The calculation leaves out thermal and zero-point expansion.", "Another structure of this formula, a measured one (COD 7101075) in space group P2_12_12_1, made of separate Cl and C₆H₉N₂ groups, lies 115 meV per atom below the crystal."]}, "run_times": {"this_property": ["HSE06 single point with band energies (36 atoms, 3×3×3 k-mesh, bands at 7 k-points): 26 s on 16 vCPUs (AMD EPYC).", "r²SCAN single point, 2 runs (36 atoms): 5 s (36 k-points) and 12 s (120 k-points) on 16 vCPUs (AMD EPYC).", "r²SCAN single point with band energies, 2 runs (36 atoms, 36 k-points): 10 s (bands at 53 k-points) and 12 s (bands at 132 k-points) on 16 vCPUs (AMD EPYC).", "r²SCAN+SOC single point with band energies (36 atoms, 36 k-points, with a search for the band edges over many further k-points): 16 s on 16 vCPUs (AMD EPYC).", "Together these used 22 vCPU-minutes.", "Of these, the runs added for a study of the band edges with spin–orbit coupling (methods run: r²SCAN, r²SCAN+SOC) used 15 vCPU-minutes.", "A calculation may also rest on runs that weren't added for it."]}}